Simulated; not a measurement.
{"material": "amorphous Si₀.₈P₀.₂O₂.₁ on GaAs", "family": "amorphous insulators on silicon, germanium and other cubic channels", "design": {"channel": "GaAs", "host": "Si", "guest": "P", "share": 0.2, "nitrogen": 0}, "what": "one cell of amorphous Si₀.₈P₀.₂O₂.₁", "formula": "O84P8Si32", "method": "Quenched from the melt with the learned potential PET-MAD, which also gave the vibrations, and relaxed with its cell in r²SCAN (our DFT code). The gap with vibrations is from one snapshot, so its difference from the gap at rest is noisy. A gap is at Γ. It passes over one filled level for every 20 anions, and up to as many empty ones that are spread over fewer than ten atoms. The optical permittivity is from r²SCAN in VASP.", "check_against_measurements": {"summary": "This method failed its check, against internal photoemission from one group on 12 channels and photoemission from seven groups on silicon. Between channels, a change in the insulator's conduction edge over the channel's valence edge was 0.68 eV off (root mean square), where 0.5 was allowed and predicting no change gives 0.70. A change of insulator was 0.69 eV off for electrons, against 0.64, and 0.87 for holes, against 0.92. Without silica, both were about twice as far off as predicting no change. Against internal photoemission, the conduction edges of insulators other than silica lay 0.5 eV too low on silicon, on average, and 0.5 eV too high on germanium. Barriers for holes were 0.7 eV too high on average, and Al₂O₃'s and HfO₂'s on silicon 0.9 to 2.3 eV too high. Nine of the alloy channels weren't compared, SiGe among them. The channel's gap, which the barrier for electrons subtracts, is unchecked, as are the density, the permittivity and the bonds.", "properties": {}}, "caveats": ["By our own rule, a cell is partly crystallised if its cations' strongest Bragg peak is over half a perfect crystal's. Glassy ones have 0.15 to 0.4 of it, and some lie between.", "The hybrid's gaps of these glasses can miss those of real films by about 2 eV either way. Silica's is 9.9 eV against a measured 8.9 (Afanas'ev and Stesmans, 2000)."], "quench_ps": 13.8, "partly_crystallised": false, "density_g_cm3": 2.162, "optical_permittivity_zz": 2.091, "gap_ev": {"r2scan": 5.875, "hse06": 6.972, "dielectric_dependent_pbe0": 10.12, "dielectric_dependent_pbe0_with_vibrations": 9.643}, "cations": {"P": {"anions_around": 4.0, "median_bond_angstrom": 1.562}, "Si": {"anions_around": 4.031, "median_bond_angstrom": 1.617}}, "largest_force_left_ev_angstrom": 0.057, "structure_from_learned_potential": {"lattice_angstrom": [[12.439, 0.0, 0.0], [0.0, 12.439, 0.0], [0.0, 0.0, 12.439]], "sites_fractional": [["Si", 0.4996, 0.0578, 0.42], ["O", 0.7664, 0.2409, 0.3563], ["O", 0.3053, 0.5454, 0.7297], ["O", 0.9497, 0.0135, 0.0736], ["Si", 0.3403, 0.2596, 0.1485], ["P", 0.2952, 0.479, 0.8345], ["O", 0.2247, 0.9103, 0.7554], ["O", 0.1567, 0.2741, 0.9346], ["Si", 0.9026, 0.2706, 0.8736], ["Si", 0.3385, 0.9117, 0.3078], ["Si", 0.2102, 0.6536, 0.968], ["O", 0.3236, 0.9058, 0.9822], ["O", 0.0902, 0.6211, 0.3671], ["O", 0.6137, 0.5693, 0.4463], ["O", 0.7144, 0.0722, 0.243], ["Si", 0.5328, 0.8424, 0.5091], ["Si", 0.6153, 0.1428, 0.7494], ["O", 0.4038, 0.8334, 0.5337], ["Si", 0.1319, 0.0391, 0.358], ["Si", 0.3125, 0.7562, 0.4742], ["O", 0.5651, 0.9692, 0.4939], ["Si", 0.2551, 0.8547, 0.0787], ["O", 0.2568, 0.7251, 0.0654], ["O", 0.792, 0.3338, 0.8913], ["O", 0.0752, 0.0104, 0.2448], ["O", 0.1694, 0.447, 0.8358], ["O", 0.9317, 0.205, 0.9818], ["O", 0.1073, 0.5878, 0.014], ["O", 0.7531, 0.5944, 0.0902], ["O", 0.5972, 0.7864, 0.6065], ["O", 0.5786, 0.469, 0.6313], ["O", 0.447, 0.9821, 0.3273], ["O", 0.2286, 0.0868, 0.8736], ["Si", 0.5648, 0.3038, 0.1227], ["O", 0.7278, 0.9146, 0.9556], ["O", 0.8722, 0.8907, 0.4919], ["O", 0.8574, 0.7447, 0.9932], ["O", 0.3416, 0.7885, 0.3504], ["O", 0.8751, 0.0657, 0.3795], ["Si", 0.29, 0.0211, 0.7808], ["Si", 0.64, 0.2698, 0.357], ["O", 0.3689, 0.3892, 0.8485], ["O", 0.6565, 0.6239, 0.731], ["O", 0.5696, 0.1735, 0.1122], ["Si", 0.8616, 0.7627, 0.5103], ["Si", 0.7218, 0.9409, 0.8288], ["O", 0.598, 0.9688, 0.1064], ["P", 0.3383, 0.3779, 0.5156], ["P", 0.6448, 0.649, 0.1363], ["Si", 0.2541, 0.7833, 0.7744], ["O", 0.1279, 0.5973, 0.5693], ["O", 0.8904, 0.175, 0.1933], ["O", 0.4109, 0.9864, 0.8201], ["O", 0.3148, 0.9019, 0.1822], ["O", 0.2607, 0.4542, 0.5654], ["P", 0.6722, 0.4993, 0.7139], ["O", 0.3344, 0.6329, 0.5114], ["O", 0.5107, 0.1543, 0.6745], ["Si", 0.663, 0.343, 0.8948], ["P", 0.1197, 0.3293, 0.8274], ["O", 0.2883, 0.3252, 0.4158], ["O", 0.2975, 0.5636, 0.9288], ["O", 0.5744, 0.7739, 0.4044], ["O", 0.6245, 0.0265, 0.8083], ["P", 0.0122, 0.5297, 0.0685], ["Si", 0.8832, 0.1262, 0.0715], ["O", 0.6242, 0.3558, 0.0188], ["Si", 0.8154, 0.1387, 0.2937], ["Si", 0.0727, 0.0042, 0.1149], ["O", 0.2338, 0.3165, 0.2059], ["O", 0.4399, 0.3385, 0.126], ["O", 0.6973, 0.8242, 0.7803], ["O", 0.8065, 0.7363, 0.6249], ["O", 0.7221, 0.1504, 0.6742], ["O", 0.1785, 0.7707, 0.4777], ["O", 0.3189, 0.1935, 0.0397], ["O", 0.0548, 0.0074, 0.4576], ["Si", 0.6282, 0.8725, 0.0262], ["Si", 0.416, 0.8792, 0.895], ["O", 0.9048, 0.0739, 0.5925], ["O", 0.7803, 0.7088, 0.4229], ["O", 0.57, 0.161, 0.3811], ["O", 0.6555, 0.7688, 0.1009], ["O", 0.1353, 0.1063, 0.0648], ["Si", 0.2534, 0.246, 0.3165], ["O", 0.1442, 0.2727, 0.7282], ["Si", 0.2557, 0.5915, 0.612], ["P", 0.8623, 0.6408, 0.045], ["O", 0.7782, 0.4654, 0.6773], ["Si", 0.9268, 0.0083, 0.4827], ["O", 0.9138, 0.541, 0.9806], ["Si", 0.3976, 0.1595, 0.6131], ["O", 0.6315, 0.4507, 0.8234], ["O", 0.2423, 0.9736, 0.3696], ["O", 0.6116, 0.2377, 0.8386], ["O", 0.3573, 0.1852, 0.2598], ["Si", 0.6911, 0.7417, 0.6834], ["O", 0.6137, 0.3281, 0.2421], ["O", 0.9512, 0.6228, 0.1387], ["Si", 0.2104, 0.1622, 0.9758], ["O", 0.3765, 0.7783, 0.8233], ["O", 0.7567, 0.1088, 0.0431], ["O", 0.8279, 0.9937, 0.7751], ["O", 0.1309, 0.8945, 0.0763], ["Si", 0.8411, 0.1021, 0.7013], ["O", 0.1608, 0.1677, 0.3602], ["O", 0.405, 0.1096, 0.4939], ["O", 0.9839, 0.7192, 0.5113], ["P", 0.095, 0.6719, 0.4726], ["O", 0.3047, 0.0978, 0.6771], ["O", 0.5282, 0.8473, 0.9488], ["Si", 0.6592, 0.6767, 0.3866], ["O", 0.2488, 0.7187, 0.6653], ["O", 0.6258, 0.3557, 0.4531], ["O", 0.5498, 0.5906, 0.1028], ["O", 0.4406, 0.4378, 0.4777], ["Si", 0.6587, 0.0808, 0.1256], ["O", 0.6687, 0.6508, 0.2589], ["O", 0.9989, 0.3569, 0.8512], ["Si", 0.5693, 0.4607, 0.5008], ["O", 0.177, 0.7286, 0.867], ["O", 0.0305, 0.4251, 0.1148], ["O", 0.9031, 0.1904, 0.772], ["O", 0.3698, 0.2886, 0.5956]]}, "structure_after_r2scan": {"lattice_angstrom": [[12.456, -0.195, 0.09], [-0.195, 12.234, 0.317], [0.09, 0.317, 12.563]], "sites_fractional": [["Si", 0.4987, 0.0668, 0.4124], ["O", 0.7707, 0.2462, 0.3466], ["O", 0.3177, 0.5304, 0.7283], ["O", 0.9452, 0.0052, 0.0816], ["Si", 0.3401, 0.2619, 0.1413], ["P", 0.295, 0.4788, 0.8418], ["O", 0.2202, 0.913, 0.7559], ["O", 0.1474, 0.2723, 0.9334], ["Si", 0.9021, 0.2623, 0.8635], ["Si", 0.3397, 0.9171, 0.3055], ["Si", 0.2095, 0.6523, 0.9747], ["O", 0.3099, 0.9127, 0.9843], ["O", 0.0972, 0.6395, 0.3785], ["O", 0.6147, 0.5805, 0.4387], ["O", 0.7161, 0.0688, 0.2506], ["Si", 0.5403, 0.856, 0.5143], ["Si", 0.6135, 0.1284, 0.738], ["O", 0.4105, 0.8442, 0.5382], ["Si", 0.1321, 0.0403, 0.3549], ["Si", 0.3196, 0.7654, 0.4826], ["O", 0.5697, 0.9852, 0.4889], ["Si", 0.2503, 0.8517, 0.0858], ["O", 0.2581, 0.7206, 0.0705], ["O", 0.7912, 0.3234, 0.8729], ["O", 0.0713, 0.0063, 0.2485], ["O", 0.1674, 0.4529, 0.8392], ["O", 0.9301, 0.1951, 0.9724], ["O", 0.1117, 0.5751, 0.0273], ["O", 0.7598, 0.5936, 0.1176], ["O", 0.6047, 0.8066, 0.6147], ["O", 0.5782, 0.453, 0.6131], ["O", 0.4489, 0.9899, 0.3224], ["O", 0.2231, 0.0926, 0.8693], ["Si", 0.5697, 0.2929, 0.1107], ["O", 0.7218, 0.9088, 0.9518], ["O", 0.8743, 0.8934, 0.4975], ["O", 0.8711, 0.7741, 0.1032], ["O", 0.3464, 0.7937, 0.3579], ["O", 0.8818, 0.0737, 0.3796], ["Si", 0.2835, 0.0282, 0.779], ["Si", 0.6465, 0.2787, 0.339], ["O", 0.3609, 0.3867, 0.8721], ["O", 0.6385, 0.6132, 0.7114], ["O", 0.569, 0.1586, 0.116], ["Si", 0.8666, 0.763, 0.518], ["Si", 0.7164, 0.9248, 0.8235], ["O", 0.6101, 0.9474, 0.1229], ["P", 0.3388, 0.3829, 0.5054], ["P", 0.6471, 0.6427, 0.1541], ["Si", 0.2491, 0.7851, 0.7828], ["O", 0.1323, 0.5954, 0.5776], ["O", 0.8917, 0.1757, 0.1861], ["O", 0.4033, 0.9994, 0.8217], ["O", 0.3161, 0.8994, 0.1829], ["O", 0.2643, 0.4552, 0.5596], ["P", 0.6662, 0.4901, 0.6957], ["O", 0.3421, 0.642, 0.526], ["O", 0.5125, 0.1494, 0.6618], ["Si", 0.6623, 0.325, 0.8785], ["P", 0.1199, 0.3318, 0.8245], ["O", 0.2853, 0.3304, 0.4094], ["O", 0.2971, 0.5712, 0.925], ["O", 0.5842, 0.789, 0.4148], ["O", 0.6181, 0.0038, 0.7896], ["P", 0.999, 0.5271, 0.0559], ["Si", 0.8827, 0.1198, 0.0711], ["O", 0.6261, 0.3396, 0.0003], ["Si", 0.8185, 0.1416, 0.2912], ["Si", 0.0673, 0.9945, 0.1213], ["O", 0.2396, 0.3272, 0.197], ["O", 0.4478, 0.3328, 0.1152], ["O", 0.6979, 0.7992, 0.7928], ["O", 0.8053, 0.7321, 0.6301], ["O", 0.724, 0.1456, 0.6676], ["O", 0.1869, 0.7797, 0.495], ["O", 0.3127, 0.1957, 0.0373], ["O", 0.0586, 0.0076, 0.459], ["Si", 0.6223, 0.8662, 0.0276], ["Si", 0.4059, 0.8908, 0.9008], ["O", 0.9089, 0.078, 0.589], ["O", 0.7886, 0.7131, 0.4283], ["O", 0.5672, 0.1733, 0.3678], ["O", 0.6339, 0.7409, 0.0732], ["O", 0.1331, 0.0962, 0.0623], ["Si", 0.2532, 0.254, 0.3101], ["O", 0.1565, 0.2828, 0.7281], ["Si", 0.2596, 0.5899, 0.6209], ["P", 0.8715, 0.6566, 0.0953], ["O", 0.7759, 0.4712, 0.6617], ["Si", 0.931, 0.0131, 0.483], ["O", 0.9153, 0.6035, 0.9881], ["Si", 0.3992, 0.1599, 0.6033], ["O", 0.6257, 0.4313, 0.8032], ["O", 0.2435, 0.9781, 0.3632], ["O", 0.6109, 0.2145, 0.8321], ["O", 0.3524, 0.1879, 0.2565], ["Si", 0.6882, 0.7367, 0.6848], ["O", 0.6287, 0.3279, 0.2186], ["O", 0.9577, 0.5862, 0.1619], ["Si", 0.2065, 0.161, 0.9731], ["O", 0.37, 0.787, 0.8334], ["O", 0.7558, 0.1001, 0.048], ["O", 0.8228, 0.9807, 0.7658], ["O", 0.1248, 0.8825, 0.0922], ["Si", 0.841, 0.0964, 0.6955], ["O", 0.1566, 0.1726, 0.3508], ["O", 0.4031, 0.1117, 0.4866], ["O", 0.989, 0.7216, 0.5252], ["P", 0.1008, 0.6797, 0.4856], ["O", 0.3012, 0.1028, 0.6706], ["O", 0.5156, 0.8657, 0.9581], ["Si", 0.6665, 0.6946, 0.389], ["O", 0.2467, 0.7097, 0.685], ["O", 0.6282, 0.3682, 0.4264], ["O", 0.5622, 0.5589, 0.1586], ["O", 0.4405, 0.4463, 0.4598], ["Si", 0.6604, 0.0691, 0.1348], ["O", 0.6768, 0.6957, 0.2599], ["O", 0.9977, 0.3539, 0.835], ["Si", 0.5695, 0.4633, 0.4835], ["O", 0.1686, 0.7327, 0.879], ["O", 0.9845, 0.4096, 0.0557], ["O", 0.9045, 0.1803, 0.7675], ["O", 0.3772, 0.2914, 0.5833]]}, "run_times": ["r²SCAN and HSE06 on the channel's crystal in our DFT code (8 atoms): 46 s on 16 vCPUs (Intel Xeon).", "melt, quench and vibrations of the glass with PET-MAD, 6 runs (124 atoms): 1,257 to 6,115 s each on 4 vCPUs (AMD EPYC, Intel Xeon).", "r²SCAN relaxation of the glass in our DFT code, 6 runs (124 atoms): 129 to 330 s each on 16 vCPUs (AMD EPYC, Intel Xeon).", "levels of the glass in our DFT code, once with HSE06 and twice with dielectric-dependent PBE0, 6 runs (124 atoms): 301 to 378 s each on 16 vCPUs (AMD EPYC).", "melt and quench of the insulator on the channel with PET-MAD, 10 runs (255 atoms): 1,343 to 5,840 s each on 16 vCPUs (AMD EPYC).", "r²SCAN relaxation of the stack in our DFT code, 10 runs (255 atoms): 295 to 1,275 s each on 16 vCPUs (AMD EPYC, Intel Xeon)."]}